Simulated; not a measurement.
{"formula": "Tl3VO4", "space_group": "Imm2", "property": "lattice thermal conductivity", "of": {"temperature_K": 300}, "method": {"name": "the phonons' Boltzmann equation with three-phonon, four-phonon and isotope scattering, and wave-like tunnelling between branches, on forces from r²SCAN", "program": "The DFT code, phono3py 4.13 and FourPhonon 1.3, with our own scripts for the force constants", "known_error": "In our tests near 300 K, some in PBEsol, crystals that were too anharmonic for this method or had imaginary modes came out at 0.3 to 4 times the measured value."}, "notes": ["The crystal is taken as perfectly ordered, and any mixing of its elements on one kind of site, as in a solid solution, would usually lower the conductivity, and greatly if their masses differ widely.", "An element's sites are numbered in the order in which the structure lists them.", "Wavevectors q are in the reciprocal axes of the conventional cell.", "The vibrations are calculated without spin–orbit coupling, which can shift them with such heavy atoms.", "The remaining notes are on the crystal's structure and ground state.", "A real form can lie above another if it is made at high pressure or temperature. DFT can also misrank two forms, as r²SCAN puts rutile above anatase, and hcp Co above bcc.", "In our tests on thirteen oxides of pentavalent V, the gap in r²SCAN was from 13% narrower than the measured one to 30% wider, and more often wider.", "With spin–orbit coupling a gap in r²SCAN is usually too narrow, so it needn't be nearer the real one than the gap without."], "caution": "Some of these results are doubtful; see the notes after them.", "structure": {"cell": {"a": 5.881, "b": 8.235, "c": 6.497}, "sites": [["Tl", "2a", 0, 0, 0], ["Tl", "4d", 0, 0.2351, 0.4724], ["V", "2b", 0, 0.5, 0.9577], ["O", "4c", 0.2545, 0, 0.311], ["O", "4d", 0, 0.3289, 0.1058]], "relaxed_in": "r²SCAN", "starting_structure": "a calculated one from the Materials Project"}, "values": {"conductivity_W_per_m_K": null}, "ground_state": {"method": "r²SCAN", "program": "dft", "energy_above_hull_meV_per_atom": 7, "magnetic_order": "none"}, "notes_on_the_results": {"notes": ["The conductivity isn't settled, since at 300 K the calculated widths of its phonons are on average 21.9% of their frequencies, counting none as over 100%, and we trust this perturbation theory only up to 8%. Without four-phonon scattering, whose calculated rates are unsure once they are so high, the mean width would be 10.0%. The fitted force constants give no imaginary phonon.", "The solution itself came to 0.47 W/(m K), as a mean over directions. That and the figures below may be far off, and count as no values. In our tests, crystals that were too anharmonic mostly came out at 0.4 to 0.9 times their measured conductivities, but CuI at 4 times. The force constants were fitted to the forces in 178 randomly displaced supercells, with Born charges found by perturbation theory with r²SCAN.", "By direction, the solution came to 0.53 W/(m K) along a, 0.50 along b and 0.39 along c.", "The heat capacity is 1.78 MJ/(m³ K). In displacements as large as classical thermal motion's, the cubic forces are 17% of the harmonic ones. The strongest bonds set that figure, which says little of a loosely held atom. Over all the modes, most of which carry little heat, the phonons' widths are on average 21.9% of their frequencies, and would be 10.0% without four-phonon scattering. Four-phonon collisions make 45% of the scattering of those that carry the heat.", "Half of the heat is carried by phonons below 50 cm⁻¹, and nine tenths below 351, in a spectrum that reaches 841 and whose widest gap runs from 367 to 720. Half is carried by free paths of over 0.81 nm, in modes that hold 6.3% of the heat capacity. Half is carried by phonons that are faster than 1.1 km/s, and half by those that live longer than 0.88 ps. These medians follow whichever modes still carry the heat, so more scattering can raise them.", "By frequency, in steps of 50 cm⁻¹ from zero, the shares of the heat are 50, 8, 8, 4, 0, 3, 16 and 7%, with 4% above 400. By branch, counted from the lowest at each wavevector, the first 6 carry 6, 20, 15, 4, 4 and 3%, and the other 18 together 48%.", "These are the 8 modes with the largest shares of the heat on this mesh of 1,386 wavevectors, each with its number of equivalent wavevectors, its frequency, speed and lifetime, and their joint share: branch 3 at q = (1/11, 0, 0), ×2, 15 cm⁻¹, 2.8 km/s, 15 ps, 3.8%; branch 2 at q = (1/11, 0, 0), ×2, 7 cm⁻¹, 1.3 km/s, 50 ps, 2.8%; branch 2 at q = (0, 0, 1/9), ×2, 7 cm⁻¹, 1.1 km/s, 57 ps, 2.6%; branch 3 at q = (1/11, 0, 1/9), ×4, 18 cm⁻¹, 2.5 km/s, 5.0 ps, 1.8%; branch 2 at q = (1/11, 0, 1/9), ×4, 10 cm⁻¹, 1.3 km/s, 18 ps, 1.7%; branch 3 at q = (1/11, 1/7, 0), ×4, 19 cm⁻¹, 2.5 km/s, 4.7 ps, 1.7%; branch 2 at q = (0, 1/7, 0), ×2, 8 cm⁻¹, 1.4 km/s, 19 ps, 1.4%; branch 3 at q = (1/11, 1/7, 1/9), ×8, 22 cm⁻¹, 2.3 km/s, 2.1 ps, 1.1%. The modes nearest Γ also stand for the longer waves that the mesh misses, so their shares, and those of the lowest frequencies, depend on the mesh. The four-phonon rates are sampled at random, so the lifetime and share of a mode that is scattered mostly that way can be far off.", "It would be 46% higher without four-phonon scattering, the same with one isotope of each element, and the same by relaxation times, which treat every collision as resisting the flow. Tunnelling between modes gives 58% of it, or 0.28 W/(m K), which is left out of the shares of the heat above. Our own correction for the longest sound waves, which phono3py's mesh samples poorly, gives 4% of the conductivity. In grains of 100 nm, whose walls scatter every phonon, it is 0.46 W/(m K), or 98% as much. That includes 0.28 W/(m K) of tunnelling, which was calculated again with the walls' scattering added to the modes' widths. Of the heat in those grains, tunnelling aside, half is carried below 64 cm⁻¹ and nine tenths below 352, and the lowest three branches carry 37%. With tunnelling, the conductivity within such a grain is 0.51 W/(m K) along a, 0.50 along b and 0.38 along c. Tunnelling isn't calculated again for the mean values without four-phonon scattering and with one isotope of each element, but is held at 0.28 W/(m K).", "By the fitted force constants, the lowest optical mode at Γ is 29 cm⁻¹, with 84% of its kinetic energy on Tl (65% on Tl2 and 19% on Tl1) and 16% on O (11% on O2); and the lowest mode of the waves that double the cell, at q = (1/2, 0, 1/2), is 12 cm⁻¹, with 93% of its kinetic energy on Tl (48% on Tl2 and 45% on Tl1). Under 40 cm⁻¹ the fit can be off by tens of cm⁻¹, and can hide a weak instability. A mode can be low because its atoms are heavy, so these shares needn't show which atom is held most loosely.", "At 300 K its phonons are strongly damped. Heat then also shifts their frequencies, which is left out, and can change the value by a third or more.", "A separate calculation of its harmonic spectrum, by frozen waves, found no imaginary mode at its own wavevectors.", "The remaining notes are on the crystal's structure and ground state.", "The crystal lies 7 meV per atom above another structure of this formula, one from our own calculations in space group P6_3."]}, "run_times": {"this_property": ["Drawing of randomly displaced supercells: 1 s on 4 vCPUs (AMD EPYC).", "r²SCAN single point, 180 runs: from 8 s (24 atoms, 4 k-points) to 35 s (40 atoms, 2×2×2 k-mesh) on 4 vCPUs (AMD EPYC), summing to 61 min.", "r²SCAN single point, 2 runs (40 atoms, 12 k-points): 15 s each on 16 vCPUs (AMD EPYC).", "r²SCAN DFPT permittivity and Born charges with their ground state (8 atoms, 108 k-points, further k-points of its own for the field's response): 11 s on 16 vCPUs (AMD EPYC).", "phono3py and FourPhonon, phonon Boltzmann transport with three-phonon scattering and randomly sampled four-phonon processes, after a fit of force constants to given forces (8 atoms, 1,386 three-phonon q-points): 5.5 min on 16 vCPUs (AMD EPYC).", "Together these used 5.7 vCPU-hours."]}}